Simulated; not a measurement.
{"formula": "TiSi2", "space_group": "Cmcm", "property": "surface energy and work function", "of": {"face": "(0 0 1)", "termination": "TiSi2, with TiSi2 at 1.78 Å beneath it as cut"}, "method": {"name": "r²SCAN on a slab", "program": "dft", "known_error": "In our r²SCAN tests, work functions were 0.2 eV too low on average and up to 0.7 (37 faces of 16 crystals), and five elements' mean surface energies within 21% of measurement; compounds' are untested."}, "notes": ["The surface stress is rough: in our test on one face of a metal, it went from 0.8 to 1.9 N/m with the mesh and the thickness.", "The cut breaks 25.2 Ti–Si (2.58 to 2.66 Å), 12.6 Si–Si (2.38 to 2.51 Å) and 4.2 Ti–Ti (3.31 Å) bonds per nm², for the two new faces together.", "The slab is bare and stoichiometric. A learned potential (PET-OMat) chose its cut and starting positions, from which r²SCAN relaxed it. A reconstruction may have been missed, and no other thickness was tried."], "values": {"surface_energy_J_per_m2": 1.64, "work_function_eV": 4.49, "tensile_surface_stress_averaged_over_directions_N_per_m": 2.2, "outer_atoms_move_out_from_slab_middle_A": {"Ti": -0.1, "Si": {"least": -0.01, "greatest": 0.1}}}, "measured": ["Measured on TiSi2 (Fddd): work function 4.53 eV (photoemission in ultrahigh vacuum).", "Measured on TiSi2 (Fddd): work function 3.95 eV.", "Measured on TiSi2 (Fddd): work function 4 eV."], "structure": {"cell": {"a": 3.526, "b": 13.509, "c": 3.567}, "sites": [["Ti", "4c", 0, 0.1032, 0.25], ["Si", "4c", 0, 0.4417, 0.25], ["Si", "4c", 0, 0.7504, 0.25]], "relaxed_in": "r²SCAN", "starting_structure": "a calculated one from the Materials Project", "slab": {"atoms": 24, "thickness_A": 14.3, "surface_cell": {"a": 3.53, "b": 6.98, "gamma": 104.6}}}, "ground_state": {"method": "r²SCAN", "program": "dft", "energy_above_hull_meV_per_atom": 0, "magnetic_order": "none"}, "notes_on_the_results": {"notes": ["Another cut of this face gives 1.75 J/m²."]}, "run_times": {"this_property": ["The learned potential PET-OMat, screening and relaxations of candidate slabs, 4 runs (at most 112 atoms): from 20 s (1 face) to 1.9 min (13 faces) on 16 vCPUs, summing to 3.4 min.", "r²SCAN relaxation in a fixed cell, 4 runs (cell with vacuum): from 13 s (12 atoms, 121 k-points, 3 steps) to 4.1 min (48 atoms, 33 k-points, 5 steps) on 16 vCPUs (AMD EPYC), summing to 6.8 min.", "r²SCAN single point, 8 runs: from 6 s (6 atoms, 2,432 k-points) to 89 s (48 atoms, 64 k-points, cell with vacuum) on 16 vCPUs, summing to 3.3 min.", "Together these used 3.6 vCPU-hours.", "These runs were for 4 cuts of its faces together."]}}